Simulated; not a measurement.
{"formula": "SrPdO3", "space_group": "C222_1", "property": "effective masses", "method": {"name": "r²SCAN without spin–orbit coupling or phonons, as the bare bands' conductivity masses, averaged over each edge's carriers at 300 K", "program": "The DFT code and BoltzTraP2 26.3.1"}, "notes": ["A carrier's mass is the harmonic mean over directions.", "The distance to the next band is the least at one k-point, among the states within 0.1 eV of the edge.", "Coordinates of k are in the reciprocal axes of the conventional cell.", "The remaining notes are on the crystal's structure and ground state.", "In our tests on compounds of Rh, Ir, Pd, Pt or Au with oxygen or a halogen, the gap in r²SCAN was typically 30 to 50% narrower than HSE06's, which may itself be too wide."], "caution": "Some of these results are doubtful; see the notes after them.", "values": {"electron_mass_mₑ": 1.4, "electron_masses_by_direction_mₑ": {"along b": 0.99, "along c": 1.3, "along a": 3.5}, "electron_density_of_states_mass_mₑ": 2.6, "effective_density_of_conduction_states_at_300_K_per_cm3": 1.1e+20, "conduction_bottom_at": "near k = (0.55, 0, 0)", "distance_to_the_next_conduction_band_eV": 0.03, "hole_mass_mₑ": 5.6, "hole_masses_by_direction_mₑ": {"along c": 3.6, "along b": 7.3, "along a": 8.2}, "hole_density_of_states_mass_mₑ": 9.4, "effective_density_of_valence_states_at_300_K_per_cm3": 7.3e+20, "valence_top_at": "zone-boundary point k = (0.5, 0.5, 0)", "distance_to_the_next_valence_band_eV": 0.0}, "structure": {"cell": {"a": 5.618, "b": 9.563, "c": 9.664}, "sites": [["Sr", "4a", 0.0454, 0, 0], ["Sr", "4b", 0, 0.3502, 0.25], ["Pd", "8c", 0.0387, 0.3295, 0.8871], ["O", "4a", 0.6129, 0, 0], ["O", "4b", 0, 0.828, 0.25], ["O", "8c", 0.1458, 0.2455, 0.4593], ["O", "8c", 0.2271, 0.4072, 0.7217]], "relaxed_in": "r²SCAN", "starting_structure": "a calculated one from the Open Quantum Materials Database"}, "ground_state": {"method": "r²SCAN", "program": "dft", "energy_above_hull_meV_per_atom": 9, "magnetic_order": "none"}, "notes_on_the_results": {"notes": ["HSE06 puts the valence top near k = (0.4, 0.4, 0), so the holes' masses may differ from these.", "The gap of these bands, 1.19 eV, is well under HSE06's with spin–orbit coupling, 2.47, so their edges may be other states than the real ones, or have other shapes."], "on_the_method": {"known_error": "We have no test on bands as narrow as its holes', whose masses depend strongly on the functional, and whose real carriers often hop as small polarons."}}, "run_times": {"this_property": ["r²SCAN single point with band energies, 5 runs (20 atoms, 32 k-points): from 16 s (bands at 40 k-points) to 46 s (bands at 320 k-points) on 16 vCPUs (AMD EPYC), summing to 2.8 min.", "r²SCAN single point with band energies (20 atoms, 32 k-points, bands at 2 k-points): 15 s on 4 vCPUs (AMD EPYC).", "BoltzTraP2, band interpolation and Boltzmann transport (20 atoms, 10 bands, 490 irreducible k-points): 8 s on 4 vCPUs (AMD EPYC).", "Together these used 46 vCPU-minutes."]}}